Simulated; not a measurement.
{"formula": "Cs2Hg6S7", "space_group": "P4_2nm", "property": "effective masses", "method": {"name": "r²SCAN+rVV10 without spin–orbit coupling or phonons, as the bare bands' conductivity masses, averaged over each edge's carriers at 300 K", "program": "The DFT code and BoltzTraP2 26.3.1", "known_error": "In our tests against HSE06 with spin–orbit coupling, r²SCAN's mean masses were 8% off for the electrons of 12 semiconductors and 13% off for the holes of nine, which were mostly too light."}, "notes": ["A carrier's mass is the harmonic mean over directions.", "The distance to the next band is the least at one k-point, among the states within 0.1 eV of the edge.", "The remaining notes are on the crystal's structure and ground state.", "Without spin–orbit coupling, a narrow gap in r²SCAN+rVV10 of a compound of Sb, Te, Hg or Tl can be too wide as well as too narrow."], "structure": {"cell": {"a": 14.006, "c": 4.173}, "sites": [["Cs", "4c", 0.1694, 0.1694, 0], ["Hg", "4c", 0.4014, 0.4014, 0.1083], ["Hg", "8d", 0.0749, 0.652, 0.0085], ["S", "2a", 0, 0, 0.284], ["S", "4c", 0.3163, 0.3163, 0.5061], ["S", "8d", 0.0205, 0.3062, 0.5077]], "relaxed_in": "r²SCAN+rVV10", "starting_structure": "a measured one from the Crystallography Open Database"}, "values": {"electron_mass_mₑ": 0.2, "electron_masses_by_direction_mₑ": {"in the ab plane": 0.22, "along c": 0.17}, "electron_density_of_states_mass_mₑ": 0.19, "effective_density_of_conduction_states_at_300_K_per_cm3": 2.1e+18, "conduction_bottom_at": "Γ", "distance_to_the_next_conduction_band_eV": 1.0, "hole_mass_mₑ": 0.85, "hole_masses_by_direction_mₑ": {"in the ab plane": 3.6, "along c": 0.34}, "hole_density_of_states_mass_mₑ": 1.8, "effective_density_of_valence_states_at_300_K_per_cm3": 6.1e+19, "valence_top_at": "Γ", "distance_to_the_next_valence_band_eV": 0.0}, "ground_state": {"method": "r²SCAN+rVV10", "program": "dft", "energy_above_hull_meV_per_atom": 5, "magnetic_order": "none"}, "run_times": {"this_property": ["r²SCAN+rVV10 single point with band energies, 7 runs (30 atoms, 32 k-points): from 12 s (bands at 1 k-point) to 6.7 min (bands at 320 k-points) on 16 vCPUs, summing to 18 min.", "BoltzTraP2, band interpolation and Boltzmann transport (30 atoms, 9 bands, 260 irreducible k-points): 8 s on 4 vCPUs (AMD EPYC).", "Together these used 4.7 vCPU-hours."]}}